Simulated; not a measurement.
{"formula": "V2Re", "space_group": "I4/mmm", "property": "electric field gradients and quadrupole couplings", "method": {"name": "r²SCAN", "program": "dft", "known_error": "In our tests on 74 crystals, 83 quadrupole couplings of various elements lay typically 10% from the measured ones, and within 25% four times in five, though small ones can be far off."}, "notes": ["The gradients are for atoms at rest. Vzz is the tensor's principal value of largest size. A coupling is the size of eQVzz/h, for the isotope's tabulated quadrupole moment Q (Stone, IAEA, INDC(NDS)-0833, 2021). The gradients are calculated with harder PAW data than usual, which can change the gradients at elements other than Re by about a tenth.", "Spin–orbit coupling is left out, which can move the gradients at and beside Re. In our tests it moved some heavy elements' by next to nothing, and Bi's in Bi₂Se₃ by over half."], "caution": "Some of these results are doubtful; see the notes after them.", "values": {"sites": {"V": {"Vzz_1e21_V_per_m2": 0.27, "asymmetry": 0.0, "isotope": "51V", "quadrupole_coupling_size_MHz": 0.344, "highest_NQR_line_MHz": 0.074}, "Re": {"Vzz_1e21_V_per_m2": -2.31, "asymmetry": 0.0, "Vzz_axis": "along c", "isotope": "187Re", "quadrupole_coupling_size_MHz": 108, "highest_NQR_line_MHz": 32.5}}}, "structure": {"cell": {"a": 3.003, "c": 9.017}, "sites": [["V", "4e", 0, 0, 0.3339], ["Re", "2a", 0, 0, 0]], "relaxed_in": "r²SCAN", "starting_structure": "a calculated one from the Open Quantum Materials Database"}, "ground_state": {"method": "r²SCAN", "program": "dft", "energy_above_hull_meV_per_atom": 0, "magnetic_order": "none"}, "notes_on_the_results": {"notes": ["By Löwdin's projections, Re's d orbitals hold 6.09 electrons, and dxy + dx²−y² − (dxz + dyz)/2 − dz² is −0.03, with z along the axis of Vzz. These counts move charge from anions to cations, so they compare only between sites with like neighbours, and to about 0.03 electron. A positive imbalance makes Vzz more positive, but uneven p orbitals, which aren't counted, often outweigh it.", "At V, a coarser mesh of k-points may change the gradient by up to a quarter, or by 0.04 × 10²¹ V/m² where it is small."]}, "run_times": {"this_property": ["r²SCAN single point with electric field gradients (3 atoms, 25,600 k-points, 800 eV cutoff): 48 s on 16 vCPUs (Intel Xeon).", "r²SCAN single point with electric field gradients (3 atoms, 9,600 k-points, 800 eV cutoff): 79 s on 4 vCPUs (Intel Xeon).", "r²SCAN single point (3 atoms, 6,561 k-points): 26 s on 4 vCPUs (Intel Xeon).", "Together these used 20 vCPU-minutes."]}}